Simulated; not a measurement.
{"material": "amorphous B₀.₅Ga₀.₅O₀.₉₁N₀.₃₉ on Ge", "family": "amorphous insulators on silicon, germanium and other cubic channels", "design": {"channel": "Ge", "host": "B", "guest": "Ga", "share": 0.5, "nitrogen": 0.3}, "what": "one periodic stack of amorphous B₀.₅Ga₀.₅O₀.₉₁N₀.₃₉ and Ge(001), with two interfaces", "formula": "Ga36B36Ge88N32O76", "method": "A stack is periodic, with two abrupt interfaces on Ge(001), and has no native oxide, interlayer, hydrogen or fixed charge. The insulator has just enough extra anions to take the electrons of the faces' cut bonds. The insulator was melted and quenched between the faces by the learned potential PET-MAD, with every mass set to 25 u, under restraints that keep the channel whole, its back bonds free of anions, the anions apart and the film unpolarised. Then r²SCAN relaxed it for up to about eight steps at one k-point, with the channel's inner planes held, and lined up the two sides by the potentials at their atoms. The insulator's edges are medians over 6 cells of the glass alone, which PET-MAD quenched and r²SCAN relaxed. They are from PBE0 with 1/ε∞ of exact exchange, in one snapshot of PET-MAD's zero-point and 300 K vibrations. The channel's edges are HSE06's at r²SCAN's lattice, with the valence edge raised as spin–orbit coupling raises r²SCAN's. The code is our DFT code, but for the channel's lattice and spin–orbit shift and the glass's ε∞, which are VASP's.", "check_against_measurements": {"summary": "This method failed its check, against internal photoemission from one group on 12 channels and photoemission from seven groups on silicon. Between channels, a change in the insulator's conduction edge over the channel's valence edge was 0.68 eV off (root mean square), where 0.5 was allowed and predicting no change gives 0.70. A change of insulator was 0.69 eV off for electrons, against 0.64, and 0.87 for holes, against 0.92. Without silica, both were about twice as far off as predicting no change. Against internal photoemission, the conduction edges of insulators other than silica lay 0.5 eV too low on silicon, on average, and 0.5 eV too high on germanium. Barriers for holes were 0.7 eV too high on average, and Al₂O₃'s and HfO₂'s on silicon 0.9 to 2.3 eV too high. Nine of the alloy channels weren't compared, SiGe among them. The channel's gap, which the barrier for electrons subtracts, is unchecked, as are the density, the permittivity and the bonds.", "properties": {}}, "caveats": ["The potential feels no long-range field, and it sets where the ions near the interface end up, and so the interface's dipole. Melting eight pairs again in r²SCAN moved their mean barriers by up to 0.7 eV, and the standard errors leave that out.", "A stack has a gap if r²SCAN gives it over 0.3 eV at its one k-point. The others are averaged in, and the mean is unsound if they are the majority.", "By our own rule, a cell is partly crystallised if its cations' strongest Bragg peak is over half a perfect crystal's. Glassy ones have 0.15 to 0.4 of it, and some lie between.", "The hybrid's gaps of these glasses can miss those of real films by about 2 eV either way. Silica's is 9.9 eV against a measured 8.9 (Afanas'ev and Stesmans, 2000)."], "this_stack": {"electron_barrier_ev": 1.203, "hole_barrier_ev": 3.635, "r2scan_gap_at_one_k_point_ev": 0.601}, "mean_of_all_stacks": {"electron_barrier_ev": 2.144, "hole_barrier_ev": 2.695, "percent_with_a_gap": 50.0}, "partly_crystallised": false, "strongest_bragg_peak_of_the_cations": 0.14, "mean_atom_of_the_channel_faces": {"bonds_to_insulator_anions": 2.0, "bonds_to_insulator_cations": 0.125, "bonds_along_the_face": 0.0, "share_with_under_four_bonds": 0.062}, "largest_force_left_ev_angstrom": 0.142, "quench_ps": 14.4, "structure_from_learned_potential": {"lattice_angstrom": [[11.361, 0.0, 0.0], [0.0, 11.361, 0.0], [0.0, 0.0, 34.13]], "sites_fractional": [["Ge", 0.0147, 0.0025, 0.4179], ["Ge", 0.2238, 0.214, 0.4181], ["Ge", 0.0146, 0.4963, 0.4234], ["Ge", 0.3089, 0.7801, 0.4213], ["Ge", 0.5001, 0.9956, 0.4044], ["Ge", 0.7106, 0.1962, 0.4154], ["Ge", 0.5239, 0.531, 0.4153], ["Ge", 0.7344, 0.7375, 0.4218], ["Ge", 0.1252, 0.3701, 0.3775], ["Ge", 0.3665, 0.1255, 0.371], ["Ge", 0.136, 0.8641, 0.3798], ["Ge", 0.3794, 0.6303, 0.3727], ["Ge", 0.6291, 0.3705, 0.3778], ["Ge", 0.8763, 0.116, 0.376], ["Ge", 0.6362, 0.8667, 0.3718], ["Ge", 0.8834, 0.6255, 0.3812], ["Ge", 0.9978, 0.2506, 0.3347], ["Ge", 0.2447, 0.9941, 0.333], ["Ge", 0.0017, 0.7491, 0.3362], ["Ge", 0.2489, 0.4978, 0.3346], ["Ge", 0.4979, 0.2545, 0.3337], ["Ge", 0.753, 0.9991, 0.3322], ["Ge", 0.5041, 0.7499, 0.3312], ["Ge", 0.7558, 0.5014, 0.3364], ["Ge", 0.125, 0.125, 0.2913], ["Ge", 0.375, 0.375, 0.2913], ["Ge", 0.125, 0.625, 0.2913], ["Ge", 0.375, 0.875, 0.2913], ["Ge", 0.625, 0.125, 0.2913], ["Ge", 0.875, 0.375, 0.2913], ["Ge", 0.625, 0.625, 0.2913], ["Ge", 0.875, 0.875, 0.2913], ["Ge", 0.0, 0.0, 0.2497], ["Ge", 0.25, 0.25, 0.2497], ["Ge", 0.0, 0.5, 0.2497], ["Ge", 0.25, 0.75, 0.2497], ["Ge", 0.5, 0.0, 0.2497], ["Ge", 0.75, 0.25, 0.2497], ["Ge", 0.5, 0.5, 0.2497], ["Ge", 0.75, 0.75, 0.2497], ["Ge", 0.125, 0.375, 0.208], ["Ge", 0.375, 0.125, 0.208], ["Ge", 0.125, 0.875, 0.208], ["Ge", 0.375, 0.625, 0.208], ["Ge", 0.625, 0.375, 0.208], ["Ge", 0.875, 0.125, 0.208], ["Ge", 0.625, 0.875, 0.208], ["Ge", 0.875, 0.625, 0.208], ["Ge", 0.0, 0.25, 0.1664], ["Ge", 0.25, 0.0, 0.1664], ["Ge", 0.0, 0.75, 0.1664], ["Ge", 0.25, 0.5, 0.1664], ["Ge", 0.5, 0.25, 0.1664], ["Ge", 0.75, 0.0, 0.1664], ["Ge", 0.5, 0.75, 0.1664], ["Ge", 0.75, 0.5, 0.1664], ["Ge", 0.125, 0.125, 0.1248], ["Ge", 0.375, 0.375, 0.1248], ["Ge", 0.125, 0.625, 0.1248], ["Ge", 0.375, 0.875, 0.1248], ["Ge", 0.625, 0.125, 0.1248], ["Ge", 0.875, 0.375, 0.1248], ["Ge", 0.625, 0.625, 0.1248], ["Ge", 0.875, 0.875, 0.1248], ["Ge", 0.002, 0.9985, 0.0786], ["Ge", 0.247, 0.2541, 0.0845], ["Ge", 0.0057, 0.4989, 0.083], ["Ge", 0.2502, 0.7484, 0.0789], ["Ge", 0.4964, 0.9989, 0.0858], ["Ge", 0.7604, 0.2441, 0.0818], ["Ge", 0.501, 0.4987, 0.0865], ["Ge", 0.7519, 0.7553, 0.0852], ["Ge", 0.1353, 0.3779, 0.0388], ["Ge", 0.3682, 0.1212, 0.0471], ["Ge", 0.1321, 0.8791, 0.0323], ["Ge", 0.3815, 0.6063, 0.0413], ["Ge", 0.6246, 0.3733, 0.0479], ["Ge", 0.8771, 0.1253, 0.0333], ["Ge", 0.626, 0.8846, 0.0455], ["Ge", 0.8558, 0.6065, 0.0462], ["Ge", 0.0221, 0.2515, 0.9939], ["Ge", 0.2354, 0.0549, 0.9942], ["Ge", 0.972, 0.7457, 0.0088], ["Ge", 0.3117, 0.4398, 0.997], ["Ge", 0.5102, 0.2351, 0.0108], ["Ge", 0.7102, 0.0239, 0.9954], ["Ge", 0.535, 0.7231, 0.0107], ["Ge", 0.693, 0.4903, 0.993], ["O", 0.8182, 0.7346, 0.6025], ["O", 0.5161, 0.5759, 0.8341], ["Ga", 0.0373, 0.2699, 0.8139], ["O", 0.5608, 0.8699, 0.4909], ["B", 0.8826, 0.875, 0.484], ["Ga", 0.7467, 0.7438, 0.9523], ["B", 0.5847, 0.9266, 0.5244], ["N", 0.5985, 0.0902, 0.4328], ["Ga", 0.2729, 0.0613, 0.7467], ["O", 0.0189, 0.578, 0.5271], ["O", 0.9072, 0.7644, 0.9633], ["Ga", 0.7631, 0.7827, 0.5563], ["O", 0.142, 0.0045, 0.6455], ["Ga", 0.5034, 0.7239, 0.4802], ["O", 0.7551, 0.1686, 0.8282], ["N", 0.3466, 0.3919, 0.6535], ["B", 0.074, 0.3934, 0.7321], ["Ga", 0.1307, 0.1396, 0.9128], ["B", 0.4424, 0.0899, 0.8083], ["Ga", 0.1109, 0.8524, 0.7663], ["O", 0.4938, 0.2875, 0.4864], ["Ga", 0.3724, 0.2154, 0.936], ["O", 0.8675, 0.3716, 0.5249], ["O", 0.451, 0.3747, 0.8285], ["B", 0.338, 0.5616, 0.9236], ["Ga", 0.1844, 0.1748, 0.5664], ["Ga", 0.9436, 0.51, 0.8666], ["N", 0.2448, 0.6048, 0.7177], ["O", 0.7103, 0.5621, 0.779], ["O", 0.8807, 0.4728, 0.5941], ["N", 0.6279, 0.16, 0.9801], ["B", 0.0353, 0.0694, 0.7745], ["B", 0.4929, 0.3867, 0.7315], ["Ga", 0.654, 0.2564, 0.9353], ["N", 0.2122, 0.0015, 0.8968], ["N", 0.5418, 0.0551, 0.5258], ["Ga", 0.8014, 0.2552, 0.5541], ["B", 0.9015, 0.4273, 0.9489], ["Ga", 0.3624, 0.8179, 0.7898], ["N", 0.0455, 0.5088, 0.7155], ["Ga", 0.8886, 0.728, 0.6485], ["B", 0.4694, 0.4044, 0.6583], ["O", 0.9907, 0.3474, 0.9515], ["N", 0.2734, 0.8827, 0.7496], ["N", 0.0128, 0.9708, 0.7492], ["N", 0.1192, 0.5273, 0.4634], ["N", 0.3813, 0.4142, 0.7497], ["O", 0.5217, 0.2025, 0.9058], ["O", 0.108, 0.5146, 0.8792], ["O", 0.3168, 0.1177, 0.7002], ["O", 0.1213, 0.8729, 0.8249], ["B", 0.7341, 0.8909, 0.7887], ["B", 0.9682, 0.6763, 0.7763], ["O", 0.4794, 0.6969, 0.758], ["N", 0.645, 0.4177, 0.8603], ["O", 0.7813, 0.2937, 0.7581], ["N", 0.6031, 0.0094, 0.8796], ["Ga", 0.2779, 0.4376, 0.7001], ["O", 0.1775, 0.3124, 0.5374], ["O", 0.0064, 0.6841, 0.8714], ["O", 0.9199, 0.7659, 0.7983], ["O", 0.1717, 0.3364, 0.7236], ["B", 0.73, 0.7879, 0.719], ["Ga", 0.788, 0.385, 0.477], ["O", 0.8156, 0.5923, 0.8395], ["B", 0.9132, 0.9755, 0.6431], ["Ga", 0.3435, 0.5714, 0.7617], ["N", 0.3971, 0.8175, 0.8441], ["O", 0.3765, 0.1552, 0.7822], ["O", 0.8062, 0.7996, 0.4649], ["N", 0.7371, 0.8801, 0.7474], ["Ga", 0.5996, 0.6637, 0.7961], ["O", 0.4838, 0.9827, 0.7971], ["O", 0.2147, 0.7031, 0.878], ["O", 0.2196, 0.5128, 0.5243], ["O", 0.9896, 0.8677, 0.6475], ["O", 0.3383, 0.8571, 0.9218], ["O", 0.1784, 0.803, 0.6664], ["O", 0.8774, 0.8725, 0.5263], ["O", 0.397, 0.9076, 0.4315], ["Ga", 0.58, 0.1521, 0.4829], ["O", 0.4096, 0.4541, 0.4539], ["O", 0.4424, 0.7627, 0.692], ["Ga", 0.9769, 0.8289, 0.8442], ["B", 0.8792, 0.3403, 0.7406], ["Ga", 0.6878, 0.5186, 0.9017], ["N", 0.3456, 0.0564, 0.9539], ["N", 0.687, 0.6818, 0.9056], ["B", 0.227, 0.4112, 0.5501], ["B", 0.5372, 0.4466, 0.8399], ["N", 0.3394, 0.7052, 0.4679], ["Ga", 0.3702, 0.6478, 0.8532], ["B", 0.1185, 0.6085, 0.7281], ["O", 0.637, 0.7145, 0.7118], ["B", 0.6554, 0.5763, 0.5152], ["O", 0.6911, 0.2809, 0.6952], ["B", 0.8352, 0.0968, 0.8108], ["B", 0.1062, 0.5364, 0.5051], ["N", 0.8679, 0.3963, 0.7029], ["B", 0.8536, 0.4933, 0.6304], ["O", 0.6413, 0.4216, 0.9454], ["Ga", 0.2263, 0.3913, 0.871], ["O", 0.8934, 0.4104, 0.4394], ["B", 0.7702, 0.3589, 0.681], ["N", 0.0786, 0.0697, 0.5437], ["B", 0.5199, 0.7289, 0.7183], ["O", 0.3413, 0.5099, 0.8865], ["Ga", 0.2366, 0.1278, 0.6563], ["Ga", 0.2398, 0.871, 0.8647], ["O", 0.9172, 0.5659, 0.7795], ["Ga", 0.7655, 0.3126, 0.8488], ["O", 0.3352, 0.105, 0.5526], ["Ga", 0.2851, 0.7725, 0.7035], ["B", 0.1161, 0.6378, 0.8766], ["O", 0.281, 0.4257, 0.5859], ["O", 0.5535, 0.6319, 0.5216], ["O", 0.294, 0.6501, 0.8038], ["B", 0.6565, 0.3636, 0.6171], ["Ga", 0.0768, 0.062, 0.491], ["O", 0.867, 0.4845, 0.9143], ["B", 0.8874, 0.1731, 0.9054], ["O", 0.8429, 0.4512, 0.9829], ["N", 0.4101, 0.3218, 0.9775], ["O", 0.5458, 0.3855, 0.6276], ["O", 0.4615, 0.8083, 0.9736], ["B", 0.8117, 0.5712, 0.799], ["O", 0.8312, 0.7824, 0.6967], ["Ga", 0.8829, 0.5245, 0.5447], ["B", 0.284, 0.3481, 0.6176], ["B", 0.94, 0.5001, 0.6931], ["N", 0.068, 0.6974, 0.7523], ["Ga", 0.9274, 0.0144, 0.5559], ["O", 0.7286, 0.2368, 0.4675], ["Ga", 0.75, 0.7394, 0.8602], ["Ga", 0.5443, 0.9046, 0.8422], ["O", 0.7933, 0.981, 0.8064], ["O", 0.7911, 0.2545, 0.9029], ["O", 0.2707, 0.5166, 0.9525], ["O", 0.9948, 0.1963, 0.8896], ["B", 0.3008, 0.9761, 0.9249], ["N", 0.6018, 0.6557, 0.4383], ["O", 0.9898, 0.3371, 0.7568], ["N", 0.9662, 0.9549, 0.4673], ["O", 0.8614, 0.0713, 0.924], ["N", 0.1204, 0.1112, 0.4409], ["O", 0.2447, 0.2679, 0.906], ["O", 0.7136, 0.9128, 0.9544], ["O", 0.8681, 0.0205, 0.6763], ["O", 0.6417, 0.8844, 0.556], ["O", 0.5187, 0.4326, 0.695], ["Ga", 0.3334, 0.3147, 0.7952], ["N", 0.6635, 0.6475, 0.9895], ["B", 0.1121, 0.8931, 0.6538], ["O", 0.686, 0.3064, 0.5852], ["O", 0.1483, 0.1142, 0.7759], ["O", 0.4551, 0.1318, 0.8459], ["B", 0.6807, 0.2934, 0.7355], ["Ga", 0.2836, 0.553, 0.4697], ["O", 0.9179, 0.3737, 0.8376], ["B", 0.4044, 0.332, 0.4662], ["N", 0.1202, 0.1456, 0.9702], ["O", 0.8894, 0.0121, 0.6073], ["O", 0.4066, 0.6618, 0.9258], ["N", 0.6639, 0.8067, 0.8162], ["B", 0.5321, 0.1126, 0.8769], ["Ga", 0.8765, 0.9414, 0.7228], ["O", 0.8121, 0.1128, 0.5375], ["N", 0.2285, 0.2346, 0.6165], ["O", 0.3022, 0.2729, 0.4591], ["Ga", 0.7482, 0.9761, 0.9036], ["B", 0.4033, 0.7757, 0.9415], ["O", 0.5742, 0.3179, 0.7512], ["N", 0.9047, 0.5658, 0.6594], ["O", 0.6697, 0.4775, 0.4937], ["O", 0.759, 0.6255, 0.5338], ["N", 0.1886, 0.3377, 0.8214], ["O", 0.8476, 0.8663, 0.8751], ["B", 0.4352, 0.0825, 0.5398], ["O", 0.7537, 0.4082, 0.6436], ["N", 0.9544, 0.1292, 0.801]]}, "structure_after_r2scan": {"lattice_angstrom": [[11.361, 0.0, 0.0], [0.0, 11.361, 0.0], [0.0, 0.0, 34.13]], "sites_fractional": [["Ge", 0.0118, 0.0097, 0.4154], ["Ge", 0.2251, 0.2178, 0.4161], ["Ge", 0.0114, 0.4956, 0.4206], ["Ge", 0.3006, 0.7836, 0.4172], ["Ge", 0.4966, 0.9993, 0.4023], ["Ge", 0.7059, 0.2002, 0.4136], ["Ge", 0.5213, 0.5368, 0.413], ["Ge", 0.7323, 0.7446, 0.419], ["Ge", 0.1264, 0.3728, 0.3764], ["Ge", 0.3645, 0.1277, 0.3693], ["Ge", 0.1299, 0.8699, 0.3782], ["Ge", 0.3773, 0.6329, 0.3707], ["Ge", 0.6271, 0.3747, 0.3775], ["Ge", 0.8727, 0.1214, 0.375], ["Ge", 0.6348, 0.8728, 0.3707], ["Ge", 0.8805, 0.6273, 0.3809], ["Ge", 0.9986, 0.252, 0.3338], ["Ge", 0.244, 0.9948, 0.3317], ["Ge", 0.0, 0.7493, 0.3352], ["Ge", 0.2494, 0.4988, 0.3331], ["Ge", 0.4982, 0.2562, 0.333], ["Ge", 0.7538, 0.0013, 0.3309], ["Ge", 0.5055, 0.7518, 0.3303], ["Ge", 0.7553, 0.5021, 0.3356], ["Ge", 0.125, 0.125, 0.2913], ["Ge", 0.375, 0.375, 0.2913], ["Ge", 0.125, 0.625, 0.2913], ["Ge", 0.375, 0.875, 0.2913], ["Ge", 0.625, 0.125, 0.2913], ["Ge", 0.875, 0.375, 0.2913], ["Ge", 0.625, 0.625, 0.2913], ["Ge", 0.875, 0.875, 0.2913], ["Ge", 0.0, 0.0, 0.2497], ["Ge", 0.25, 0.25, 0.2497], ["Ge", 0.0, 0.5, 0.2497], ["Ge", 0.25, 0.75, 0.2497], ["Ge", 0.5, 0.0, 0.2497], ["Ge", 0.75, 0.25, 0.2497], ["Ge", 0.5, 0.5, 0.2497], ["Ge", 0.75, 0.75, 0.2497], ["Ge", 0.125, 0.375, 0.208], ["Ge", 0.375, 0.125, 0.208], ["Ge", 0.125, 0.875, 0.208], ["Ge", 0.375, 0.625, 0.208], ["Ge", 0.625, 0.375, 0.208], ["Ge", 0.875, 0.125, 0.208], ["Ge", 0.625, 0.875, 0.208], ["Ge", 0.875, 0.625, 0.208], ["Ge", 0.0, 0.25, 0.1664], ["Ge", 0.25, 0.0, 0.1664], ["Ge", 0.0, 0.75, 0.1664], ["Ge", 0.25, 0.5, 0.1664], ["Ge", 0.5, 0.25, 0.1664], ["Ge", 0.75, 0.0, 0.1664], ["Ge", 0.5, 0.75, 0.1664], ["Ge", 0.75, 0.5, 0.1664], ["Ge", 0.125, 0.125, 0.1248], ["Ge", 0.375, 0.375, 0.1248], ["Ge", 0.125, 0.625, 0.1248], ["Ge", 0.375, 0.875, 0.1248], ["Ge", 0.625, 0.125, 0.1248], ["Ge", 0.875, 0.375, 0.1248], ["Ge", 0.625, 0.625, 0.1248], ["Ge", 0.875, 0.875, 0.1248], ["Ge", 0.9985, 0.9995, 0.0783], ["Ge", 0.2455, 0.2542, 0.0842], ["Ge", 0.0037, 0.5011, 0.083], ["Ge", 0.2469, 0.7478, 0.079], ["Ge", 0.4944, 0.9992, 0.0854], ["Ge", 0.7572, 0.2446, 0.0815], ["Ge", 0.4992, 0.4997, 0.0864], ["Ge", 0.7518, 0.7559, 0.0841], ["Ge", 0.1272, 0.3741, 0.0382], ["Ge", 0.3617, 0.1177, 0.0461], ["Ge", 0.1238, 0.8753, 0.0317], ["Ge", 0.3746, 0.6032, 0.0409], ["Ge", 0.6174, 0.3697, 0.0471], ["Ge", 0.8686, 0.1225, 0.0322], ["Ge", 0.6182, 0.8795, 0.0443], ["Ge", 0.846, 0.5963, 0.0459], ["Ge", 0.0129, 0.2468, 0.9932], ["Ge", 0.2249, 0.0503, 0.9941], ["Ge", 0.957, 0.7405, 0.0089], ["Ge", 0.3011, 0.4373, 0.9966], ["Ge", 0.4998, 0.2332, 0.0098], ["Ge", 0.6985, 0.02, 0.9946], ["Ge", 0.5244, 0.7192, 0.0095], ["Ge", 0.6867, 0.4879, 0.9933], ["O", 0.8102, 0.7438, 0.598], ["O", 0.4946, 0.574, 0.8331], ["Ga", 0.0165, 0.2662, 0.8132], ["O", 0.5486, 0.8828, 0.487], ["B", 0.8768, 0.8846, 0.4815], ["Ga", 0.7325, 0.7411, 0.951], ["B", 0.5742, 0.9361, 0.521], ["N", 0.5913, 0.0979, 0.431], ["Ga", 0.2518, 0.0595, 0.7457], ["O", 0.0119, 0.5732, 0.5253], ["O", 0.8905, 0.7662, 0.964], ["Ga", 0.754, 0.7913, 0.5517], ["O", 0.1244, 0.0104, 0.645], ["Ga", 0.4943, 0.7365, 0.4748], ["O", 0.7306, 0.1693, 0.8244], ["N", 0.3277, 0.397, 0.6521], ["B", 0.0499, 0.3948, 0.729], ["Ga", 0.1155, 0.1356, 0.9123], ["B", 0.4202, 0.087, 0.8078], ["Ga", 0.0877, 0.8523, 0.7653], ["O", 0.4955, 0.3022, 0.4861], ["Ga", 0.3572, 0.2122, 0.9355], ["O", 0.8479, 0.3791, 0.5237], ["O", 0.4319, 0.3728, 0.8261], ["B", 0.3219, 0.5561, 0.9223], ["Ga", 0.1753, 0.1799, 0.5647], ["Ga", 0.9229, 0.5062, 0.8649], ["N", 0.223, 0.6055, 0.7165], ["O", 0.6862, 0.5572, 0.7773], ["O", 0.8546, 0.4818, 0.5917], ["N", 0.617, 0.1563, 0.9789], ["B", 0.0119, 0.0685, 0.7721], ["B", 0.4708, 0.3878, 0.7298], ["Ga", 0.6403, 0.2517, 0.9342], ["N", 0.1971, 0.9979, 0.8961], ["N", 0.5336, 0.0647, 0.5236], ["Ga", 0.7834, 0.2615, 0.5524], ["B", 0.8892, 0.4177, 0.9469], ["Ga", 0.338, 0.8158, 0.7893], ["N", 0.0229, 0.511, 0.7126], ["Ga", 0.8706, 0.7342, 0.6454], ["B", 0.45, 0.4097, 0.6568], ["O", 0.9771, 0.336, 0.9491], ["N", 0.251, 0.8814, 0.7489], ["N", 0.9902, 0.9698, 0.7468], ["N", 0.1144, 0.5311, 0.461], ["N", 0.3587, 0.4131, 0.7479], ["O", 0.507, 0.1986, 0.9046], ["O", 0.0885, 0.509, 0.8779], ["O", 0.2962, 0.1193, 0.6996], ["O", 0.1023, 0.8697, 0.824], ["B", 0.7112, 0.8892, 0.7864], ["B", 0.9451, 0.6764, 0.7738], ["O", 0.4586, 0.6909, 0.756], ["N", 0.6246, 0.4163, 0.8593], ["O", 0.7584, 0.2941, 0.7549], ["N", 0.5858, 0.0059, 0.8775], ["Ga", 0.2563, 0.4394, 0.6985], ["O", 0.1699, 0.316, 0.5349], ["O", 0.987, 0.6778, 0.8694], ["O", 0.9003, 0.7653, 0.7966], ["O", 0.1479, 0.3382, 0.7202], ["B", 0.7063, 0.7889, 0.7162], ["Ga", 0.787, 0.3886, 0.4729], ["O", 0.7964, 0.5888, 0.8368], ["B", 0.8968, 0.9846, 0.6415], ["Ga", 0.3215, 0.5706, 0.7605], ["N", 0.3765, 0.8139, 0.843], ["O", 0.3542, 0.1524, 0.7816], ["O", 0.7998, 0.8089, 0.4628], ["N", 0.7143, 0.8793, 0.7451], ["Ga", 0.5772, 0.6595, 0.7948], ["O", 0.4608, 0.9798, 0.796], ["O", 0.1946, 0.6978, 0.8769], ["O", 0.214, 0.5154, 0.5218], ["O", 0.9709, 0.8751, 0.6465], ["O", 0.3199, 0.8513, 0.9211], ["O", 0.1581, 0.8074, 0.6653], ["O", 0.8704, 0.8828, 0.5238], ["O", 0.3893, 0.9103, 0.4269], ["Ga", 0.573, 0.1622, 0.4806], ["O", 0.4038, 0.4596, 0.451], ["O", 0.4199, 0.7629, 0.691], ["Ga", 0.9585, 0.8235, 0.8431], ["B", 0.8555, 0.3444, 0.7382], ["Ga", 0.6687, 0.5141, 0.9018], ["N", 0.3329, 0.0522, 0.9525], ["N", 0.6739, 0.6775, 0.904], ["B", 0.2181, 0.4155, 0.5478], ["B", 0.5173, 0.4439, 0.8389], ["N", 0.3308, 0.712, 0.4645], ["Ga", 0.3498, 0.6448, 0.8525], ["B", 0.0959, 0.6096, 0.7258], ["O", 0.6149, 0.7133, 0.7094], ["B", 0.6546, 0.589, 0.5071], ["O", 0.6682, 0.284, 0.6921], ["B", 0.8112, 0.0961, 0.8081], ["B", 0.0998, 0.5372, 0.5026], ["N", 0.8415, 0.4042, 0.7013], ["B", 0.8295, 0.5001, 0.6282], ["O", 0.6305, 0.4158, 0.945], ["Ga", 0.2069, 0.3862, 0.8702], ["O", 0.9004, 0.3978, 0.4371], ["B", 0.7457, 0.3653, 0.6789], ["N", 0.0738, 0.0723, 0.5417], ["B", 0.498, 0.7261, 0.7167], ["O", 0.322, 0.5047, 0.885], ["Ga", 0.2178, 0.1353, 0.6556], ["Ga", 0.2202, 0.8658, 0.8649], ["O", 0.8923, 0.5671, 0.7755], ["Ga", 0.7443, 0.3102, 0.8473], ["O", 0.332, 0.1174, 0.5541], ["Ga", 0.2633, 0.7735, 0.7026], ["B", 0.0966, 0.6315, 0.8753], ["O", 0.2678, 0.4302, 0.5843], ["O", 0.5506, 0.6396, 0.5141], ["O", 0.2732, 0.6484, 0.8026], ["B", 0.6356, 0.3671, 0.6149], ["Ga", 0.072, 0.0692, 0.4887], ["O", 0.8521, 0.4762, 0.9127], ["B", 0.8726, 0.1682, 0.9024], ["O", 0.8344, 0.4435, 0.9812], ["N", 0.3984, 0.319, 0.9762], ["O", 0.5254, 0.3906, 0.6257], ["O", 0.4483, 0.8011, 0.9717], ["B", 0.7891, 0.5678, 0.7965], ["O", 0.806, 0.7878, 0.6928], ["Ga", 0.8717, 0.5317, 0.5423], ["B", 0.2671, 0.3535, 0.6161], ["B", 0.9153, 0.5058, 0.6911], ["N", 0.0448, 0.6985, 0.7496], ["Ga", 0.9209, 0.0228, 0.554], ["O", 0.7241, 0.2416, 0.4655], ["Ga", 0.7305, 0.7353, 0.8579], ["Ga", 0.5241, 0.9013, 0.8406], ["O", 0.7696, 0.9801, 0.8039], ["O", 0.7754, 0.2481, 0.8999], ["O", 0.2574, 0.5113, 0.9516], ["O", 0.9808, 0.1898, 0.8865], ["B", 0.2859, 0.9721, 0.9242], ["N", 0.5897, 0.6729, 0.4317], ["O", 0.9666, 0.3383, 0.7535], ["N", 0.9613, 0.9629, 0.4647], ["O", 0.8472, 0.066, 0.9208], ["N", 0.119, 0.1161, 0.4388], ["O", 0.2296, 0.2628, 0.9046], ["O", 0.6979, 0.9099, 0.9528], ["O", 0.8471, 0.0265, 0.6744], ["O", 0.6314, 0.8908, 0.5522], ["O", 0.4976, 0.4377, 0.6938], ["Ga", 0.3126, 0.3131, 0.7938], ["N", 0.6476, 0.6418, 0.9862], ["B", 0.0933, 0.8991, 0.653], ["O", 0.6659, 0.3079, 0.5835], ["O", 0.1253, 0.1132, 0.7737], ["O", 0.4341, 0.1278, 0.8454], ["B", 0.6578, 0.2937, 0.7325], ["Ga", 0.2781, 0.5595, 0.467], ["O", 0.8967, 0.3718, 0.835], ["B", 0.405, 0.3395, 0.4645], ["N", 0.1098, 0.1404, 0.9693], ["O", 0.8816, 0.0257, 0.6056], ["O", 0.3895, 0.6574, 0.923], ["N", 0.6427, 0.8031, 0.8139], ["B", 0.5142, 0.1087, 0.8759], ["Ga", 0.8536, 0.9416, 0.72], ["O", 0.8067, 0.1215, 0.5352], ["N", 0.2106, 0.2406, 0.6155], ["O", 0.3096, 0.2698, 0.4568], ["Ga", 0.73, 0.9721, 0.9024], ["B", 0.3878, 0.77, 0.9401], ["O", 0.5509, 0.3157, 0.7484], ["N", 0.8815, 0.5719, 0.6573], ["O", 0.6767, 0.4994, 0.4819], ["O", 0.7535, 0.6358, 0.5289], ["N", 0.1676, 0.3363, 0.8198], ["O", 0.8276, 0.8628, 0.8724], ["B", 0.4302, 0.0933, 0.5398], ["O", 0.7323, 0.4129, 0.6413], ["N", 0.931, 0.1283, 0.7982]]}, "definitions": "The barrier for holes is the channel's valence edge less the insulator's, and that for electrons is the insulator's conduction edge less the channel's. By our own rule, the glass's valence edge passes over one filled level for every 20 anions, which in oxides usually puts it 0.2 to 0.7 eV under the highest, and with nitrogen can put it further. Its conduction edge passes over up to as many empty levels that are spread over fewer than ten atoms.", "run_times": ["r²SCAN and HSE06 on the channel's crystal in our DFT code (8 atoms): 44 s on 16 vCPUs (Intel Xeon).", "melt, quench and vibrations of the glass with PET-MAD, 6 runs (134 atoms): 4,200 to 6,665 s each on 4 vCPUs (AMD EPYC).", "r²SCAN relaxation of the glass in our DFT code, 6 runs (134 atoms): 223 to 1,014 s each on 16 vCPUs (AMD EPYC, Intel Xeon).", "levels of the glass in our DFT code, once with HSE06 and twice with dielectric-dependent PBE0, 6 runs (134 atoms): 351 to 719 s each on 16 vCPUs (AMD EPYC, Intel Xeon).", "melt and quench of the insulator on the channel with PET-MAD, 10 runs (268 atoms): 950 to 1,632 s each on 16 vCPUs (AMD EPYC, Intel Xeon).", "r²SCAN relaxation of the stack in our DFT code, 10 runs (268 atoms): 263 to 537 s each on 16 vCPUs (AMD EPYC, Intel Xeon)."]}